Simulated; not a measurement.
{"formula": "CdIn2SnAs4", "space_group": "I-42m", "property": "quasiparticle band gap", "method": {"name": "G₀W₀ from HSE06, without phonons or spin–orbit coupling", "program": "dft", "known_error": "In our tests on six crystals whose gaps in r²SCAN are too narrow to start from, G₀W₀ from HSE06 without spin–orbit coupling was 0.1 to 0.5 eV wider than the measured gap."}, "notes": ["Spin–orbit coupling on In and Sn can narrow the gap by tenths of an eV or more where their p or d states form a band edge, above all a degenerate one.", "The DFT code gives the quasiparticle levels, and our own scripts extrapolate them in plane waves and k-points and interpolate them onto a denser mesh of k-points."], "caution": "The crystal's structure or ground state is in some doubt; see the notes after the results.", "values": {"band_gap_eV": 0.38, "gap_type": "direct", "valence_top_at": "Γ", "conduction_bottom_at": "Γ", "least_direct_gap_eV": 0.38, "numerical_error_eV": 0.06, "quasiparticle_weight_at_valence_top": 0.74, "quasiparticle_weight_at_conduction_bottom": 0.76, "gap_between_the_same_states_in_HSE06_eV": 0.34, "gap_between_the_same_states_with_bare_exchange_eV": 4.6, "band_gap_with_spin_orbit_eV": null}, "structure": {"cell": {"a": 6.101, "c": 12.059}, "sites": [["Cd", "2a", 0, 0, 0], ["In", "4d", 0, 0.5, 0.25], ["Sn", "2b", 0, 0, 0.5], ["As", "8i", 0.248, 0.248, 0.3757]], "relaxed_in": "r²SCAN+rVV10", "starting_structure": "a calculated one, made by putting other elements into a structure from the Materials Project or the Crystallography Open Database and relaxing it with the learned potential PET-OMat"}, "ground_state": {"method": "r²SCAN+rVV10", "program": "dft", "energy_above_hull_meV_per_atom": 1, "band_gap_eV": 0.0, "band_gap_with_spin_orbit_eV": 0.0, "magnetic_order": "none"}, "notes_on_the_results": {"notes": ["On 75 k-points, with the screening and the empty bands cut off at 100 eV, G₀W₀'s gap is an unconverged 0.43 eV. Extrapolating the mesh, from 32 and 75 points, changes that by +0.03 eV. Extrapolating the basis, by runs with harder PAW files and cutoffs of up to 260 eV on a coarser mesh, and by a remainder that is fitted to higher cutoffs in small cells, changes it by −0.08 eV. The numerical error is about ±0.06 eV, mostly from the basis.", "Spin–orbit coupling leaves r²SCAN with little or no gap, so its effect isn't estimated.", "The gap with spin–orbit coupling isn't given. The coupling's effect is taken from r²SCAN's band edges, and without a hybrid the crystal has hardly any gap.", "The remaining notes are on the crystal's structure and ground state.", "The ground state's bands, in r²SCAN+rVV10, touch or overlap only slightly, and that functional can close a real gap."]}, "run_times": {"this_property": ["G₀W₀@HSE06 quasiparticle energies with their ground state, 5 runs (8 atoms): from 34 s (4 k-points, 1,152 bands, 165 eV screening cutoff) to 81 s (75 k-points, 570 bands, 100 eV screening cutoff) on 16 vCPUs (AMD EPYC), summing to 4.1 min.", "G₀W₀@HSE06 quasiparticle energies with their ground state (8 atoms, 4 k-points, 570 bands, 100 eV screening cutoff): 30 s on 4 vCPUs (AMD EPYC).", "r²SCAN+rVV10 single point with band energies (8 atoms, 200 k-points, bands at 11 k-points): 19 s on 4 vCPUs (AMD EPYC).", "r²SCAN single point, 2 runs (8 atoms): 8 s (75 k-points) and 15 s (392 k-points) on 4 vCPUs.", "r²SCAN single point with band energies, 3 runs (8 atoms, 200 k-points): from 10 s (bands at 3 k-points) to 17 s (bands at 112 k-points) on 4 vCPUs (AMD EPYC), summing to 43 s.", "r²SCAN+SOC single point with band energies (8 atoms, 147 k-points, with a search for the band edges over many further k-points): 52 s on 16 vCPUs (AMD EPYC).", "Together these used 87 vCPU-minutes."]}}